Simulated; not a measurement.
{"formula": "Ca2MnNb2O8", "space_group": "C2/c", "property": "relaxed structure and formation energy", "method": {"name": "r²SCAN+U (U = 1.7 eV on Mn)", "program": "dft", "known_error": "On oxides and halides with a U in our tests, it missed measured formation enthalpies by 0.03 eV per atom and volumes by 1% on average. Its competing phases and elements may have used any of our builds. Put on one zero, their energies agreed within 0.13 meV per atom in nine of ten, but about one magnetic run in fifty ended in another state."}, "notes": ["A learned potential took the relaxation's first steps, and DFT finished it. No distortion of lower symmetry was looked for, except any that an order of spins or orbitals brings, so the crystal may be unstable against one.", "The hull is built from a list of measured and predicted phases of these elements, in the same method. Most of those were relaxed by a learned potential and then loosely by DFT, which in a few left the potential's cell as it was.", "The energies of the metals with a U, and of O₂, F₂ and Cl₂, each have a shift that is fitted to measured formation enthalpies.", "A label such as O1 counts that element's sites, in the structure's order.", "The formation energy is relative to fcc Ca, Mn's fitted energy, bcc Nb and O₂'s fitted energy.", "Its gap is called direct or indirect in the zone of the magnetic cell, which is twice as large as the crystal's primitive cell and folds its bands.", "In our tests on oxides of divalent Mn or Ni, the gap in r²SCAN with a U was mostly too narrow, by up to 1.8 eV.", "r²SCAN+U can choose the wrong magnetic order, or give one to a crystal that really has none."], "values": {"formation_energy_eV_per_atom": -3.02, "energy_above_hull_meV_per_atom": 70, "band_gap_eV": 2.89, "gap_is_direct": false, "least_direct_gap_eV": 2.91, "density_g_per_cm3": 4.56, "volume_Å3_per_atom": 12.58, "magnetic_order": "antiferromagnetic", "kind_of_order_is_decided_in_this_method": true, "net_moment_μB_per_formula_unit": 0.0, "dimensions_of_bonding": 3, "is_polar": false, "nearest_neighbours_Å": {"Nb–O": 1.85, "Mn–O": 2.14, "Ca–O": 2.22}, "neighbours": {"Ca": "8 O at 2.22 to 2.98 Å [1 more O at 3.34 Å]", "Mn": "6 O (2 at 2.14, 2 at 2.19 and 2 at 2.35 Å) [MnO₆ octahedron, angles 75 to 98°]", "Nb": "6 O at 1.85 to 2.33 Å [NbO₆ octahedron, uneven bonds, angles 69 to 106°]", "O1": "1 Nb at 1.85 Å and 2 Mn at 2.14 and 2.35 Å", "O2": "2 Nb at 2.00 and 2.11 Å, 1 Mn at 2.19 Å and 1 Ca at 2.98 Å", "O3": "2 Nb at 2.02 and 2.33 Å and 4 Ca (1 at 2.23 and 3 at 2.53 to 2.92 Å)", "O4": "1 Nb at 1.90 Å and 3 Ca (1 at 2.22, 1 at 2.23 and 1 at 2.34 Å)"}, "shortest_distances_of_other_pairs_Å": {"Ca–Ca": 3.23, "Mn–Mn": 3.29, "Nb–Nb": 3.34, "Ca–Nb": 3.35, "Mn–Nb": 3.69, "Ca–Mn": 3.99}, "lowest_mixture_of_other_formulas": [{"formula": "Ca2Nb2O7", "space_group": "P2_1", "share_of_atoms": 0.846, "formation_energy_eV_per_atom": -3.294, "structure_is_from": "the Materials Project"}, {"formula": "MnO", "space_group": "Fm-3m", "share_of_atoms": 0.154, "formation_energy_eV_per_atom": -1.97, "structure_is_from": "the Materials Project"}], "energy_above_that_mixture_meV_per_atom": 70}, "structure": {"cell": {"a": 19.029, "b": 6.287, "c": 5.468, "beta": 91.53}, "sites": [["Ca", "8f", 0.2093, 0.1846, 0.2439], ["Mn", "4e", 0, 0.146, 0.25], ["Nb", "8f", 0.1132, 0.3475, 0.7571], ["O", "8f", 0.0581, 0.1506, 0.5905], ["O", "8f", 0.0721, 0.3757, 0.0889], ["O", "8f", 0.1842, 0.4406, 0.51], ["O", "8f", 0.1843, 0.1481, 0.8453]], "relaxed_in": "r²SCAN+U (U = 1.7 eV on Mn)", "before_relaxation": {"source": "a calculated one from the Materials Project", "space_group": "C2/c", "cell": {"a": 19.377, "b": 6.362, "c": 5.537, "beta": 91.91}, "sites": [["Ca", "8f", 0.2067, 0.1836, 0.243], ["Mn", "4e", 0, 0.1519, 0.25], ["Nb", "8f", 0.1142, 0.3479, 0.7538], ["O", "8f", 0.0587, 0.1506, 0.5902], ["O", "8f", 0.0724, 0.3773, 0.0841], ["O", "8f", 0.1835, 0.4397, 0.5027], ["O", "8f", 0.1841, 0.1451, 0.8446]]}}, "notes_on_the_results": {"notes": ["Through its 8 O, Ca shares faces with 3 Ca and 3 Nb, edges with 3 Ca, and corners with 2 Ca, 1 Mn and 4 Nb. Through its 6 O, Mn shares edges with 2 Mn, and corners with 2 Ca and 8 Nb. Through its 6 O, Nb shares faces with 3 Ca, edges with 2 Nb, and corners with 4 Ca and 4 Mn.", "No other structure of this formula was found to lie lower.", "Occupations of the d shells' natural orbitals, out of 1 for each spin, with U = 1.7 eV on Mn: Mn, majority 1.00 × 2, 0.99, 0.98, 0.97 and minority 0.09, 0.07, 0.03, 0.02 × 2."]}, "run_times": {"relaxation_and_ground_state": ["The learned potential PET-OMat, first guess at the structure, which DFT may not use (26 atoms): 10 s on 4 vCPUs (AMD EPYC).", "r²SCAN+U single point, 14 runs (spin-polarised): from 8 s (26 atoms, 36 k-points, light settings) to 78 s (52 atoms, 60 k-points) on 16 vCPUs, summing to 4.7 min.", "r²SCAN+U relaxation (26 atoms, 36 k-points, spin-polarised, 7 steps): 16 s on 16 vCPUs (AMD EPYC).", "r²SCAN+U single point with band energies, 3 runs (52 atoms, 60 k-points, spin-polarised): from 56 s (bands at 15 k-points) to 2.5 min (bands at 87 k-points) on 16 vCPUs (AMD EPYC), summing to 4.8 min.", "Together these used 2.6 vCPU-hours."]}}